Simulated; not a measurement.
{"formula": "SrY2O4", "space_group": "Pnma", "property": "point defect", "of": {"defect": "F on O's site", "site": ["O", "4c", 0.4853, 0.25, 0.2839]}, "method": {"name": "r²SCAN supercell at one k-point, searched from several starting structures in PBEsol, corrected for its size, and set against HSE06's band edges, with the energies of the states that are stable or nearly so from a larger supercell of 168 atoms", "program": "VASP 6.6.1, with our DFT code for the band edges and the permittivity, and pydefect 0.10.1 for the correction", "known_error": "Twenty donors' levels were 0.15 eV from measured ones on average, but the seven deeper than 0.1 eV were 0.4 off and the worst 1.4; formation energies were 0.5 eV off for Schottky and Frenkel pairs, nearly all in halides, and a like calculation of neutral oxygen vacancies was 0.8 eV off; those tests had no larger supercell."}, "notes": ["Only the nearest neighbours are listed, so longer bonds may be left out. An element's sites are numbered in the order in which the structure lists them. HSE06 often makes so wide a gap too narrow, by a few tenths of an eV or, in the widest, by over 2 eV, so levels may lie further from one edge or both than is given, and one just inside the true gap may be missed. The edges' error also passes into the formation energies of charged states, and of those with a shallow or localised carrier.", "The remaining notes are on the crystal's structure and ground state.", "The gap in r²SCAN is typically 20 to 30% too narrow, by our tests."], "caution": "Some of these results are doubtful; see the notes after them.", "values": {"host_band_gap_eV": 5.31, "stable_charges": [1, 0], "further_charges_may_be_stable": true, "transition_levels": [{"charges": "+1/0", "above_valence_band_eV": null, "below_conduction_band_eV": null}], "formation_energy_with_fermi_level_at_valence_band_top_eV": {"+1": -3.69, "0": null}, "formation_energy_with_fermi_level_in_mid_gap_eV": -1.04, "growth_for_these_energies": {"favours_the_defect": "most", "chemical_potentials_from_elements_at_0_K_eV": {"F": -6.36, "O": -6.03}, "in_equilibrium_with": ["elemental Sr", "solid Y₂O₃ from the Materials Project", "solid SrF₂ from the Materials Project"]}, "unpaired_electrons": {"+1": 0, "0": 1}}, "structure": {"cell": {"a": 10.072, "b": 3.409, "c": 11.92}, "sites": [["Sr", "4c", 0.2472, 0.25, 0.1496], ["Y", "4c", 0.0769, 0.25, 0.3879], ["Y", "4c", 0.0771, 0.25, 0.8895], ["O", "4c", 0.075, 0.25, 0.5773], ["O", "4c", 0.2886, 0.25, 0.8249], ["O", "4c", 0.3742, 0.25, 0.5199], ["O", "4c", 0.4853, 0.25, 0.2839]], "relaxed_in": "r²SCAN", "starting_structure": "a measured one from the Crystallography Open Database"}, "ground_state": {"method": "r²SCAN", "program": "our DFT code", "energy_above_hull_meV_per_atom": 0, "magnetic_order": "none"}, "notes_on_the_results": {"notes": ["Charges from +1 to −1 were calculated, in a supercell of 84 atoms whose images lie 10.1 Å apart. There, at one mean-value k-point, away from Γ, VASP relaxed 40 defect structures with PBEsol, and then, with r²SCAN, the best at each charge that the defect held. A relaxation stops, often at its first step in the second functional, once it is predicted to gain under 4 meV more in the first or 8 meV in the second, and that gain is counted. One that runs out of steps may have up to 50 meV left. The size correction (after Kumagai and Oba) uses a static permittivity of 17 to 22 by axis. Each of three sites of O had its own search through the charges. The numbers here are for the site O4, on which the defect costs least in r²SCAN, to within 0.05 eV, at a charge of 0. Of the four sites that O has, only three were calculated.", "Aligned by the mean electrostatic potential, HSE06's valence-band top lies 0.75 eV below r²SCAN's, and its conduction-band bottom 0.27 eV above r²SCAN's, whose gap is 4.29 eV with the supercell's settings. Unless it is said below, a deep level stays put while those edges move, so its depth changes by that edge's shift.", "With r²SCAN, VASP also relaxed the states that are stable or nearly so in a larger supercell, of 168 atoms whose images lie 14.4 Å apart, and corrected them likewise. That changed their energies by −0.01 eV at +1 and −0.01 eV at 0 with the electron trapped. The results include those changes, while the structures, the relaxation that follows a capture and any other state's energy are the first cell's. Counting from the valence-band top, the first cell alone gave (+1/0) at 5.00 eV. Not all of that is settled.", "It isn't known whether the defect can turn negative.", "At a charge of +1, it has 3 Y at 2.33 to 2.39 Å and 1 Sr at 2.82 Å, where O had 3 Y at 2.21 to 2.25 Å and 1 Sr at 2.76 Å. At a charge of 0 the defect has the localised electron. It is shared by two Y, which close from 3.41 to 3.28 Å and hold 29% and 23% of its orbital.", "The following capture's numbers are only for information, and aren't settled, since the energy of one of its two charges isn't. At a charge of 0 the defect can capture a hole from the valence-band top, which frees 5.00 eV. The atoms then move, by 2.4 amu^½ Å in mass-weighted distance, and give 1.04 eV to phonons, so the emission peaks at 3.96 eV. Of that relaxation, 0.32 eV is the correction for the cell's size, mostly for the ions' polarisation beyond it. The motion and its forces are only those within the cell. By the forces that set off that motion, the phonons' mean energy is 53 meV, and so the Huang–Rhys factor is 20. That makes the band 0.55 eV wide at half its height in the cold, and 0.63 eV at 300 K. The two states' parabolas cross 3.8 eV up, which is the classical barrier to capture without light. Any error in HSE06's gap passes into these energies.", "At a charge of −1 the extra electrons spread widely from each of the search's usual starting structures that settled in PBEsol, whose conduction band lies too low. So four distorted starting structures were relaxed again at a k-point where that band lies 0.69 eV higher. None gave a settled structure with those electrons localised in the gap. A DX centre isn't ruled out.", "The levels on the other sites are only for information, and are from r²SCAN's energies in the first supercell, counted from HSE06's valence-band top. On O1 it costs 0.06 eV more in mid-gap, and has (+1/0) at 4.95 eV. On O2 it costs 0.35 eV more in mid-gap, and has (+1/−1) unsettled at 5.10 eV. So a lower state on another site may have been missed.", "At a charge of 0 the electron is loosely trapped. In our tests such ones came out up to 1.1 eV deeper than in HSE06, so that charge's energy and levels aren't settled.", "These numbers aren't settled, and are only for information. With the Fermi level at the valence-band top, the formation energy came out at 1.31 eV at a charge of 0. A localised carrier's energy is from an orbital of the distorted cell without it, and moves with its band edge from r²SCAN to HSE06. Counted from the valence-band top, the runs put the level (+1/0) at 5.00 eV.", "F₂ and O₂ are taken as no richer than at 1000 K and 1 bar, and all else is at 0 K. With the Fermi level less than 3.69 eV above the valence-band top its energy is below zero, so it would form until it had pushed the Fermi level back."]}, "run_times": {"this_property": ["Our DFT code, r²SCAN single point (28 atoms, 24 k-points): 5 s on 16 vCPUs (AMD EPYC).", "Our DFT code, HSE06 single point with band energies (28 atoms, 12 k-points, bands at 5 k-points): 2.6 min on 16 vCPUs (AMD EPYC).", "Our DFT code, r²SCAN single point with band energies (28 atoms, 48 k-points, bands at 4 k-points): 25 s on 4 vCPUs (Intel Xeon 6975P-C).", "Our DFT code, r²SCAN DFPT Γ-point phonons, permittivity and Born charges with their ground state (28 atoms, 24 k-points, further k-points of its own for the field's response): 80 s on 16 vCPUs (AMD EPYC).", "pydefect, finite-size charge corrections, 54 runs: 2 to 8 s each on 4 vCPUs, summing to 3.3 min.", "Its runs, timed or not, include those on the perfect crystal, and any on an element, but not those behind its hull of competing phases."]}}